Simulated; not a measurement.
{"property": "adsorption energy", "adsorbate": "HexSH", "adsorbate_name": "hexanethiol", "adsorbate_formula": "C6H14S", "surface": "bare θ-TaN(0001), ending in Ta", "series": ["Adsorption of H2S and the thiols, RSH, on bare θ-TaN(0001), ending in Ta, changing the group R"], "definition": "The energy of the slab with one adsorbate, less those of the relaxed clean slab and the free adsorbate, so that a negative one means binding. It has no zero-point, thermal or spin–orbit term.", "method": "Plane-wave PAW DFT, with a dipole correction and Gaussian smearing of 0.2 eV, extrapolated to none. r²SCAN+rVV10 relaxed the slabs at a cutoff of 570 eV with a shifted 2×2 mesh, and their energies are single points with a shifted 3×3 mesh. rev-vdW-DF2 and vdW-DF2 each relaxed the lowest structure and its references again, with no search of its own (so a looser form may be lower in it) and with the slab scaled to its own lattice, at 510 eV (570 for vdW-DF2). The free adsorbate is in a box, at Γ with 0.01 eV of smearing, relaxed from a conformer that the learned potential OrbMol chose. The DFT code's cutoffs are the middle of a smooth edge, and its single points have its search for lower electronic states. The slab's runs have no spin.", "slab": "The slab was cut from the bulk crystal, with 7 atomic layers, and Ta outermost on both sides. The lowest 3 are held at the bulk's places. Its cell has 48 Ta and 36 N, and one adsorbate on one side, which is 1.12 per nm².", "search": "The learned potential PET-MAD with D3 and another learned potential proposed poses from 240 starts and 48 further moves. DFT took a few steps in 13 trials, and went on to relax 7. The search was for the whole molecule, and didn't look for its reactions, whose products may lie much lower. Starts were put in contact, so a barrier may lie between the gas and a structure here.", "known_errors": "Against 5 measured energies of small molecules on RuO₂, IrO₂ and TiN, r²SCAN+rVV10 failed our check. It missed them by 0.47 eV on average (41% of their mean), mostly binding too strongly. The other methods' errors in the energies were 31% in rev-vdW-DF2, 17% in vdW-DF2 and 36% in RPBE. None of those adsorbates had S. Against the RPA on its own structures, on Cu, Ru, Mo and TiN, r²SCAN+rVV10 bound molecules more strongly by 0.42 eV on average (44%, in 38 cases), and atoms and radicals by 0.45 eV (12%, in 17). rev-vdW-DF2 did so by 21% and 13%. In 70 random cases, two searches that were at least as thorough as this one differed by over 0.05 eV in five (by up to 1.2 eV, or about 50%), and in a sixth only one of them found a minimum with the molecule whole. So a lower structure is missed in a few per cent or more. In 25 cases, 1.3 to 2 times the area moved the energy by 0.02 eV on average (1%), and 0.19 at most. On ten metallic faces two more held layers moved CO's and O's energies by 0.06 eV on average (2%), and by 0.13 at most.", "notes": ["θ-TaN has the structure of WC, and isn't the usual hexagonal phase, ε. Barrier films are mostly cubic or amorphous.", "The energies here count from a higher, metastable form."], "adsorption_energy_eV": {"r²SCAN+rVV10": -2.79, "rev-vdW-DF2": -2.44, "vdW-DF2": -1.69}, "agreement": "The 3 functionals agree on the sign. They span 1.10 eV, or 39% of r²SCAN+rVV10's value.", "lower_product_from_another_start": {"about": "So in r²SCAN+rVV10 the whole adsorbate is at best metastable. The barrier to this wasn't calculated and may be high, and other products may lie lower.", "binding": "It is split into C6H13S (bonded to the surface's Ta) and H (bonded to the surface's Ta). Within the adsorbate 1 S–H bond opened.", "energy_from_the_same_zero_eV": {"r²SCAN+rVV10": -5.23, "rev-vdW-DF2": -4.74, "vdW-DF2": -3.94}}, "log10_of_the_desorption_rate_per_s": {"about": "Only an estimate, which takes the binding energy for the barrier. Its prefactor of 1e16 per second is assumed, and could be off by two or three powers of ten. Each 0.1 eV of error in the energy is about another, and r²SCAN+rVV10 mostly binds too strongly, so the true rate is probably higher, and may lie outside the range. A reaction may come first.", "150 °C": {"r²SCAN+rVV10": -17, "range_over_the_functionals": [-17, -4]}, "300 °C": {"r²SCAN+rVV10": -9, "range_over_the_functionals": [-9, 1]}}, "in_r²SCAN+rVV10": {"geometry": {"about": "A bond here is a distance within 0.4 Å of the sum of two covalent radii, or 0.3 Å with H.", "binding": "Its S is bonded to 3 Ta of the surface, in a hollow with no atom of the next layer beneath it.", "bonds_to_the_surface": {"adsorbate S (which had bonds to 1 C and 1 H) to surface Ta (which had 3 N among its neighbours)": {"ang": [2.45, 2.46, 3.11], "bond_index_ICOBI": [0.55, 0.54, 0.1]}}, "height_of_its_lowest_S_over_the_outermost_Ta_ang": 1.97, "its_most_changed_bonds_free_and_adsorbed_ang": {"S–H": [[1.343, 1.378]], "S–C": [[1.823, 1.855]]}, "angles_free_and_adsorbed_deg": {"at its bonded S": [[96.6], [92.7]]}, "largest_move_in_the_slab_but_for_H_ang": {"Ta": 0.05}, "shortest_distance_to_its_periodic_images_ang": 3.0}, "parts_of_the_energy_eV": {"straining_the_slab": 0.06, "straining_the_adsorbate": 0.1, "between_its_periodic_images_without_the_slab": -0.02, "joining_the_two_in_those_shapes": -2.93}, "rVV10's_term_within_the_whole_eV": -0.66, "bader_charges_e": {"net_on_the_adsorbate's_atoms": -0.48, "at_its_closest_bonds_before_and_after": {"adsorbate S (which had bonds to 1 C and 1 H)": [0.0, -0.46], "surface Ta (which had 3 N among its neighbours)": [0.79, 0.95]}}, "dipole_of_the_free_adsorbate_debye": 1.62, "work_function_clean_and_covered_eV": [5.23, 3.9], "d_band_centre_of_the_clean_site_from_the_fermi_level_eV": {"Ta": 1.42}, "other_relaxed_structures": [{"binding": "Its S is bonded to 2 Ta of the surface.", "closest_bonds": ["adsorbate S (which had bonds to 1 C and 1 H) to surface Ta (which had 3 N among its neighbours), 2.46 Å", "adsorbate S (which had bonds to 1 C and 1 H) to surface Ta (which had 3 N among its neighbours), 2.46 Å"], "energy_from_the_same_zero_eV": -2.77}, {"binding": "Its S is bonded to 2 Ta of the surface.", "closest_bonds": ["adsorbate S (which had bonds to 1 C and 1 H) to surface Ta (which had 3 N among its neighbours), 2.46 Å", "adsorbate S (which had bonds to 1 C and 1 H) to surface Ta (which had 3 N among its neighbours), 2.46 Å"], "energy_from_the_same_zero_eV": -2.72}], "structure": {"about": "In Å, from the slab's nearest atom, with z along the outward normal.", "cell_ang": [[10.15, 0.0, 0.0], [-5.075, 8.79, 0.0], [0.0, 0.0, 33.0]], "adsorbate": ["C 2.30 -6.98 3.70", "C 1.10 -6.07 3.88", "C 1.48 -4.60 4.02", "C 0.27 -3.72 4.31", "C 0.58 -2.25 4.54", "C 1.09 -1.49 3.33", "S -0.14 -1.48 1.95", "H 2.96 -6.95 4.57", "H 2.90 -6.68 2.83", "H 1.99 -8.02 3.55", "H 0.52 -6.38 4.75", "H 0.43 -6.17 3.01", "H 2.22 -4.48 4.83", "H 1.97 -4.27 3.10", "H -0.24 -4.11 5.21", "H -0.46 -3.83 3.49", "H 1.33 -2.14 5.33", "H -0.32 -1.73 4.91", "H 1.30 -0.44 3.55", "H 1.99 -1.94 2.88", "H -1.21 -1.46 2.81"], "nearest_atoms_of_the_slab": ["Ta 0.00 0.00 0.00", "Ta 0.00 -2.98 0.00", "Ta 2.53 -7.33 -0.02", "Ta 2.60 -1.49 -0.03", "Ta 0.00 -5.87 -0.03", "Ta -2.54 -1.49 -0.03", "Ta 2.55 -4.41 -0.02", "N 0.85 -1.49 -1.47", "Ta 5.08 -5.89 -0.03", "N -1.69 -0.02 -1.48"]}}, "as_the_other_functionals_relaxed_it": {"rev-vdW-DF2": {"lattice_longer_by_percent": 0.3, "bond_from_its_S_to_Ta_ang": 2.46}, "vdW-DF2": {"lattice_longer_by_percent": 2.7, "binding": "Its S is bonded to 2 Ta of the surface.", "bond_from_its_S_to_Ta_ang": 2.54}}, "orbital_levels_from_the_vacuum_eV": {"about": "An empty level within 1.2 eV of the vacuum is left out.", "r²SCAN+rVV10": {"free_adsorbate": {"highest_filled": -5.74}}}, "runs_below": "They are those on the slab with its adsorbate, and any that ran out of memory. The references' had like inputs, and are left out with their warnings. The first steps were stopped after six on purpose, which the DFT code can call a failure.", "run_times": ["run in the DFT code that needed more memory, 3 runs: 40 to 1,112 s each on 8 vCPUs (AMD EPYC).", "relaxations with a learned potential, and not DFT (105 atoms): 43 s on one shared H100.", "search for poses with the learned potential PET-MAD-S 1.6.0 and D3 (105 atoms): 971 s on 16 vCPUs (Intel Xeon).", "r²SCAN+rVV10 first steps from several poses in the DFT code, 4 runs (105 atoms): 642 to 1,762 s each on 8 vCPUs (AMD EPYC, Intel Xeon).", "r²SCAN+rVV10 relaxation, 7 runs (105 atoms): 152 to 2,988 s each on 8 vCPUs (AMD EPYC, Intel Xeon).", "r²SCAN+rVV10 single point (105 atoms): 572 s on 16 vCPUs (AMD EPYC).", "r²SCAN+rVV10 single point, 4 runs (105 atoms): 724 to 2,904 s each on 8 vCPUs (AMD EPYC, Intel Xeon).", "rev-vdW-DF2 relaxation, 2 runs (105 atoms): 706 to 797 s each on 8 vCPUs (AMD EPYC).", "rev-vdW-DF2 single point, 2 runs (105 atoms): 179 to 452 s each on 8 vCPUs (AMD EPYC, Intel Xeon).", "vdW-DF2 relaxation, 2 runs (105 atoms): 966 to 1,421 s each on 8 vCPUs (AMD EPYC, Intel Xeon).", "vdW-DF2 single point, 2 runs (105 atoms): 235 to 241 s each on 8 vCPUs (AMD EPYC)."]}